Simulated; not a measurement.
{"formula": "MgCl2", "space_group": "P-3m1", "property": "quasiparticle band gap", "method": {"name": "G₀W₀ from r²SCAN, without phonons or spin–orbit coupling", "program": "dft", "known_error": "In our tests on 11 crystals to which it gave over 7 eV, G₀W₀ from r²SCAN missed the measured band gap by 0.45 eV on average and by up to 0.9, and was too wide in all five oxides and too narrow in three of four fluorides."}, "notes": ["Excitons absorb light below this gap: in our calculations on halides by 0.1 eV in a network with a narrow gap, as in PbI₂, and by 0.5 to 2.3 eV where the gap is wide or the complexes are separate, as in NaCl, LiF and Cs₂TiBr₆.", "The DFT code gives the quasiparticle levels, and our own scripts extrapolate them in plane waves and k-points and interpolate them onto a denser mesh of k-points."], "structure": {"cell": {"a": 3.622, "c": 5.83}, "sites": [["Mg", "1a", 0, 0, 0], ["Cl", "2d", "1/3", "2/3", 0.2347]], "relaxed_in": "r²SCAN+rVV10", "starting_structure": "a measured one from the Crystallography Open Database"}, "values": {"band_gap_eV": 8.74, "gap_type": "direct", "valence_top_at": "Γ", "conduction_bottom_at": "Γ", "least_direct_gap_eV": 8.74, "numerical_error_eV": 0.06, "quasiparticle_weight_at_valence_top": 0.82, "quasiparticle_weight_at_conduction_bottom": 0.86, "gap_between_the_same_states_in_r²SCAN_eV": 6.41, "gap_between_the_same_states_with_bare_exchange_eV": 14.2}, "measured": ["Measured on MgCl2 (R-3m): band gap 7.5 eV (estimated from Cl K X-ray emission and absorption spectra).", "Measured on MgCl2 (R-3m): band gap 9.2 eV."], "ground_state": {"method": "r²SCAN+rVV10", "program": "dft", "energy_above_hull_meV_per_atom": 0, "band_gap_eV": 6.33, "magnetic_order": "none"}, "notes_on_the_results": {"notes": ["G₀W₀ starts from r²SCAN without rVV10, whose gap on this structure is 6.41 eV.", "On 144 k-points, with the screening and the empty bands cut off at 100 eV, G₀W₀'s gap is an unconverged 8.40 eV. Extrapolating the mesh, from 64 and 144 points, changes that by 0.00 eV. Extrapolating the basis, by runs with harder PAW files and cutoffs of up to 400 eV on a coarser mesh, and by a remainder that is fitted to higher cutoffs in small cells, changes it by +0.34 eV. The numerical error is about ±0.06 eV, mostly from the basis."]}, "run_times": {"this_property": ["G₀W₀@r²SCAN quasiparticle energies with their ground state, 6 runs (3 atoms): from 4 s (9 k-points, 162 bands, 100 eV screening cutoff) to 23 s (9 k-points, 1,216 bands, 400 eV screening cutoff) on 4 vCPUs (Intel Xeon), summing to 62 s.", "r²SCAN+rVV10 single point with band energies (3 atoms, 196 k-points, bands at 28 k-points): 9 s on 4 vCPUs (Intel Xeon).", "Together these used 4.7 vCPU-minutes."]}}